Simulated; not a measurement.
{"formula": "BaLaAgTe2S", "space_group": "Cmcm", "property": "Seebeck coefficient against doping and temperature", "of": {"carriers": "holes"}, "method": {"name": "Boltzmann equation at a constant relaxation time, on HSE06's bands with spin–orbit coupling, as our own script fitted them to its levels and r²SCAN's", "program": "The DFT code and BoltzTraP2 26.3.1", "known_error": "In our only tests with gaps over 1 eV in r²SCAN, on three oxides and TiCoSb, whose gaps reach 2.2 eV, it fell short of all 14 measured coefficients, typically by a third. Our checks add no k-points between the lines that a note describes, so a value can occasionally be off by several times what they show, above all where many bands cross near an edge, as in a supercell."}, "notes": ["Each mass is that of one parabolic band with as many holes and the same conductivity or Seebeck coefficient.", "The values without an axis are for grains of all orientations side by side.", "While one sign of carrier conducts, the coefficient depends on how the relaxation time changes with energy, and not on its length. The second set of values has scattering in proportion to the density of states, which in doped crystals missed measurements by more, nearly always falling short, and sometimes had the wrong sign.", "The highest power factor is sought among the dopings of 10¹⁷ to 10²¹ per cm³ that give the coefficient the carriers' own sign, and leave the Fermi level within 0.5 eV of the gap.", "Doping only moves the Fermi level in the static crystal's bands, which is crude at 10²¹ per cm³. Phonon drag and polarons are left out, and whether the crystal can be so doped or so heated isn't calculated.", "The remaining notes are on the crystal's structure and ground state.", "r²SCAN+rVV10 puts Cu's and Ag's filled d levels too high, so such a compound's gap is typically 0.6 to 1.1 eV too narrow, and can close.", "With spin–orbit coupling a gap in r²SCAN+rVV10 is usually too narrow, so it needn't be nearer the real one than the gap without."], "values": {"net_doping_per_cm3": [1e+18, 1e+19, 1e+20, 1e+21], "seebeck_coefficient_microvolt_per_K": {"300 K": [484, 296, 138, 36], "600 K": [591, 394, 204, 71], "900 K": [646, 449, 256, 101]}, "seebeck_coefficient_with_scattering_by_density_of_states_microvolt_per_K": {"300 K": [375, 192, 91, -17], "600 K": [510, 316, 147, -3], "900 K": [573, 376, 189, 22]}, "seebeck_coefficient_by_axis_microvolt_per_K": {"a": {"300 K": [487, 299, 141, 26], "600 K": [590, 392, 201, 54], "900 K": [638, 441, 246, 83]}, "b": {"300 K": [497, 307, 141, 35], "600 K": [596, 399, 208, 69], "900 K": [649, 452, 257, 98]}, "c": {"300 K": [397, 207, 67, 150], "600 K": [553, 360, 216, 200], "900 K": [726, 532, 362, 216]}}, "conductivity_over_relaxation_time_1e18_per_ohm_m_s": {"300 K": [0.048, 0.47, 4.5, 31], "600 K": [0.043, 0.43, 4.2, 30], "900 K": [0.038, 0.38, 3.7, 27]}, "conductivity_over_relaxation_time_by_axis_1e18_per_ohm_m_s": {"a": {"300 K": [0.083, 0.81, 8.0, 51], "600 K": [0.075, 0.75, 7.3, 47], "900 K": [0.065, 0.64, 6.2, 42]}, "b": {"300 K": [0.052, 0.52, 5.3, 39], "600 K": [0.05, 0.5, 4.9, 36], "900 K": [0.045, 0.45, 4.3, 33]}, "c": {"300 K": [0.01, 0.091, 0.42, 4.5], "600 K": [0.005, 0.048, 0.37, 6.3], "900 K": [0.0049, 0.048, 0.47, 7.3]}}, "undoped_seebeck_coefficient_microvolt_per_K": {"900 K": -101}, "undoped_seebeck_coefficient_with_scattering_by_density_of_states_microvolt_per_K": {"900 K": -498}, "undoped_seebeck_coefficient_by_axis_microvolt_per_K": {"a": {"900 K": -71}, "b": {"900 K": 81}, "c": {"900 K": -674}}, "undoped_conductivity_over_relaxation_time_1e18_per_ohm_m_s": {"900 K": 0.00074}, "undoped_conductivity_over_relaxation_time_by_axis_1e18_per_ohm_m_s": {"a": {"900 K": 0.0012}, "b": {"900 K": 0.00072}, "c": {"900 K": 0.00029}}, "undoped_carriers_of_each_sign_per_cm3": {"900 K": 8300000000000000.0}, "fermi_level_below_the_valence_band_top_eV": {"300 K": [-0.07, 0.0, 0.08, 0.31], "600 K": [-0.21, -0.09, 0.05, 0.29], "900 K": [-0.38, -0.2, -0.01, 0.26]}, "conductivity_mass_in_electron_masses": {"300 K": [0.58, 0.59, 0.62, 0.9], "600 K": [0.65, 0.65, 0.67, 0.94], "900 K": [0.74, 0.74, 0.77, 1.0]}, "seebeck_mass_in_electron_masses": {"300 K": [0.93, 0.99, 1.2, 1.2], "600 K": [1.1, 1.1, 1.1, 1.2], "900 K": [1.1, 1.1, 1.1, 1.2]}, "highest_power_factor_over_relaxation_time_1e10_W_per_m_K2_s": {"300 K": 8.7, "600 K": 19, "900 K": 30}, "doping_at_that_power_factor_per_cm3": {"300 K": 1e+20, "600 K": 2e+20, "900 K": 4e+20}, "seebeck_coefficient_at_that_power_factor_microvolt_per_K": {"300 K": 138, "600 K": 160, "900 K": 152}, "gap_of_these_bands_eV": 1.43}, "structure": {"cell": {"a": 4.518, "b": 14.862, "c": 11.006}, "sites": [["Ag", "4c", 0, 0.4775, 0.25], ["Ba", "4c", 0, 0.7263, 0.25], ["La", "4a", 0, 0, 0], ["Te", "8f", 0, 0.3527, 0.0604], ["S", "4c", 0, 0.07, 0.25]], "relaxed_in": "r²SCAN+rVV10", "starting_structure": "a calculated one from the Open Quantum Materials Database"}, "ground_state": {"method": "r²SCAN+rVV10", "program": "dft", "energy_above_hull_meV_per_atom": 20, "magnetic_order": "none"}, "notes_on_the_results": {"notes": ["The bands are r²SCAN's, corrected by a fit to HSE06's own levels at 36 k-points. Near the edges the fit misses a point that is left out of it by about 6 meV, on average.", "The bands have a gap of 1.43 eV, against a gap of 1.19 eV in r²SCAN with spin–orbit coupling. HSE06 places f bands only roughly, so these results would be unreliable if the narrow f bands of La lay near a band edge, which this calculation doesn't tell.", "Within 0.3 eV of their top, the valence bands have maxima at Γ (one valley), at Γ (one valley, 0.07 eV lower) and at Γ (one valley, 0.25 eV lower).", "The sums count the calculated bands' states within 1.2 eV of the band edges, with BoltzTraP2's limit on the Fermi function's argument (fd._FD_XMAX) set to 60. For the second set, our script finds the mean squared velocity at each energy in bins of 0.005 meV, on up to eight randomly shifted k-meshes.", "BoltzTraP2 interpolated the bands from 368 k-points that symmetry leaves distinct, and misses further points near the edges by about 1 meV. The crystal's lattice planes lie up to 11.0 Å apart, so each k-point near a band edge was put on a line of 12 across the zone, at right angles to those planes. As a check, the sums were repeated with lines of half as many, and with a Fourier series that is smoother from one line to the next, each time with other random shifts. That changes the given tables of Seebeck coefficients and conductivities by 2% or less, with a coefficient's size taken as at least 86 μV/K and at most 500.", "The undoped values hang on the gap, and the coefficient above all on the assumption that electrons and holes have the same relaxation time. At 900 K they hold only for a perfect crystal, since a real one's defects can outnumber so few carriers. At 300 and 600 K so few carriers cross the gap that they aren't given."]}, "run_times": {"this_property": ["r²SCAN single point, 2 runs (12 atoms): 12 s (24 k-points) and 28 s (120 k-points) on 4 vCPUs (AMD EPYC).", "r²SCAN single point with band energies, 2 runs (12 atoms, 24 k-points): 13 s (bands at 15 k-points) and 21 s (bands at 49 k-points) on 4 vCPUs (AMD EPYC).", "r²SCAN+SOC single point with band energies, 6 runs (12 atoms, 24 k-points): from 13 s (bands at 6 k-points) to 32 s (bands at 76 k-points) on 16 vCPUs (AMD EPYC), summing to 2.1 min.", "Gaussian-process model of a hybrid's correction to the bands, 3 runs: 1 s each on 4 vCPUs (Intel Xeon), summing to 3 s.", "HSE06+SOC single point with band energies, 3 runs (12 atoms, 12 k-points, light settings): from 94 s to 2.7 min (both of those: bands at 9 k-points) on 32 vCPUs (Intel Xeon), summing to 6.7 min.", "r²SCAN+SOC single point with band energies, 3 runs (12 atoms, 24 k-points): from 41 s to 52 s (both of those: bands at 64 k-points) on 16 vCPUs (Intel Xeon), summing to 2.4 min.", "BoltzTraP2, band interpolation and Boltzmann transport, 3 runs (12 atoms, 9 bands): from 7 s (262 irreducible k-points) to 10 s (368 irreducible k-points) on 4 vCPUs (AMD EPYC), summing to 25 s.", "BoltzTraP2, band interpolation and search for valleys (12 atoms, 9 bands, 181 irreducible k-points): 2 s on 4 vCPUs (AMD EPYC).", "Together these used 4.9 vCPU-hours."]}}